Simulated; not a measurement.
{"formula": "C9H8O4S", "space_group": "P-1", "property": "band gap", "method": {"name": "HSE06, without phonons or spin–orbit coupling, but for the values that name the coupling", "program": "dft", "known_error": ""}, "notes": ["Coordinates of k are in the reciprocal axes of the conventional cell."], "values": {"band_gap_eV": 3.33, "gap_type": "direct", "valence_top_at": "zone-boundary point k = (0.5, 0, 0.5)", "conduction_bottom_at": "zone-boundary point k = (0.5, 0, 0.5)", "least_direct_gap_eV": 3.33, "band_gap_with_spin_orbit_eV": 3.33}, "structure": {"cell": {"a": 4.93, "b": 9.193, "c": 10.487, "alpha": 69.69, "beta": 80.23, "gamma": 78.25}, "sites": [["C", "2i", 0.0872, 0.4215, 0.276], ["C", "2i", 0.0892, 0.2974, 0.7901], ["C", "2i", 0.0874, 0.7147, 0.2957], ["C", "2i", 0.0865, 0.4475, 0.8001], ["C", "2i", 0.2469, 0.9794, 0.8264], ["C", "2i", 0.2593, 0.4361, 0.3607], ["C", "2i", 0.2587, 0.584, 0.369], ["C", "2i", 0.2612, 0.4692, 0.8898], ["C", "2i", 0.3555, 0.9956, 0.6797], ["H", "2i", 0.0314, 0.9586, 0.8485], ["H", "2i", 0.0823, 0.3081, 0.2672], ["H", "2i", 0.102, 0.8265, 0.3043], ["H", "2i", 0.3718, 0.8754, 0.8904], ["H", "2i", 0.3023, 0.9407, 0.5266], ["H", "2i", 0.3931, 0.3339, 0.4188], ["H", "2i", 0.3944, 0.6006, 0.4322], ["H", "2i", 0.3697, 0.6166, 0.9539], ["O", "2i", 0.2136, 0.933, 0.6228], ["O", "2i", 0.2356, 0.6136, 0.8922], ["O", "2i", 0.4204, 0.3594, 0.9597], ["O", "2i", 0.4394, 0.9419, 0.3789], ["S", "2i", 0.307, 0.1321, 0.884]], "relaxed_in": "r²SCAN+rVV10", "starting_structure": "a measured one from the Crystallography Open Database"}, "ground_state": {"method": "r²SCAN+rVV10", "program": "dft", "energy_above_hull_meV_per_atom": 179, "band_gap_eV": 2.59, "magnetic_order": "none"}, "notes_on_the_results": {"notes": ["The conduction bands are as low at the zone-boundary point k = (0.5, 0.5, 0.5), to within 0.01 eV.", "Spin–orbit coupling doesn't change the gap in r²SCAN on this structure, and so is taken not to change HSE06's.", "The remaining notes are on the crystal's structure and ground state.", "Its volume ends 7% smaller than in the measured structure from which it began. The calculation leaves out thermal and zero-point expansion."]}, "run_times": {"this_property": ["HSE06 single point with band energies (44 atoms, 30 k-points, bands at 6 k-points): 29 s on 32 vCPUs (Intel Xeon).", "r²SCAN single point, 2 runs (44 atoms): 6 s (24 k-points) and 16 s (96 k-points) on 16 vCPUs (AMD EPYC).", "r²SCAN single point with band energies, 3 runs (44 atoms, 24 k-points): from 11 s (bands at 15 k-points) to 16 s (bands at 46 k-points) on 16 vCPUs, summing to 43 s.", "r²SCAN+SOC single point with band energies (44 atoms, 24 k-points, with a search for the band edges over many further k-points): 28 s on 16 vCPUs (AMD EPYC).", "Together these used 40 vCPU-minutes.", "Of these, the runs added for a study of the band edges with spin–orbit coupling (methods run: r²SCAN, r²SCAN+SOC) used 25 vCPU-minutes.", "A calculation may also rest on runs that weren't added for it."]}}